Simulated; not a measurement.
{"formula": "NiTi2O5", "space_group": "C2/c", "property": "magnetic ground state among collinear orders", "method": {"name": "r²SCAN+U (U = 2.4 eV on Ni and 1.4 eV on Ti)", "program": "dft", "known_error": "On oxides and halides with a U in our tests, it told rightly whether a magnet has a net moment or is an antiferromagnet in 158 of 184, missed measured ordered moments by 0.3 μB on average, and gave an order to 10 of 11 that really have none. Its competing phases and elements may have used one too. Put on one zero, their energies agreed within 0.13 meV per atom in nine of ten, but about one magnetic run in fifty ended in another state."}, "notes": ["The moments are spins alone, and a site's is that within a sphere whose radius is about 0.4 of its atom's shortest bond.", "A label such as O2 counts that element's sites, in the structure's order.", "In our tests on oxides of divalent Mn or Ni, the gap in r²SCAN with a U was mostly too narrow, by up to 1.8 eV."], "caution": "Some of these results are doubtful; see the notes after them.", "values": {"magnetic_order": "antiferromagnetic", "kind_of_order_is_decided_in_this_method": true, "net_moment_μB_per_formula_unit": 0.0, "site_moments_μB": {"Ni": [1.69, -1.69], "O2": [0.03, -0.03]}, "list_of_orders": [{"order": "the ground state's order (spins opposed in all of the Ni–Ni pairs at 3.51 Å, none at 5.07 Å, none at 5.61 Å and all at 5.63 Å)", "energy_meV_per_magnetic_atom": -2.6}, {"order": "spins opposed in all of the Ni–Ni pairs at 3.51 Å, none at 5.07 Å, all at 5.61 Å and none at 5.63 Å", "energy_meV_per_magnetic_atom": -1.8}, {"order": "spins opposed in all of the Ni–Ni pairs at 3.51 Å, all at 5.07 Å, half at 5.61 Å and half at 5.63 Å", "energy_meV_per_magnetic_atom": -1.7}, {"order": "spins opposed in half of the Ni–Ni pairs at 3.51 Å, none at 5.07 Å, half at 5.61 Å and all at 5.63 Å", "energy_meV_per_magnetic_atom": -1.7}, {"order": "parallel spins", "energy_meV_per_magnetic_atom": 0}]}, "structure": {"cell": {"a": 10.058, "b": 5.075, "c": 7.018, "beta": 110.77}, "sites": [["Ni", "4a", 0, 0, 0], ["Ti", "8f", 0.1339, 0.4853, 0.2213], ["O", "4e", 0, 0.2134, 0.25], ["O", "8f", 0.0857, 0.3525, 0.945], ["O", "8f", 0.1933, 0.1705, 0.6623]], "relaxed_in": "r²SCAN+U (U = 2.4 eV on Ni and 1.4 eV on Ti)", "starting_structure": "a calculated one from the Open Quantum Materials Database"}, "ground_state": {"method": "r²SCAN+U", "program": "dft", "energy_above_hull_meV_per_atom": 18}, "notes_on_the_results": {"notes": ["By their coarse meshes of k-points, the list's energies can be several meV off.", "Spins are opposed in all of the Ni–Ni pairs at 3.51 Å and in none at 5.07 Å. The spins form alternating (1 0 −1) layers, 3.3 Å apart.", "This is the lowest state found from ten collinear starts. The list's distances and energies, per Ni, are from rougher runs with fewer k-points, on the structure relaxed from parallel spins. With the full k-points, and relaxed only where that promised a gain, this state lies 2.6 meV per Ni below parallel spins. Relaxing this order promised next to no gain, so its structure is the one to which the parallel start relaxed. The list leaves out further states, from −1.5 up."]}}